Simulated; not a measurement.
{"formula": "ZnSe", "space_group": "F-43m", "property": "an insulator's quasiparticle gap, as photoemission measures it", "method": {"name": "G₀W₀, starting from the crystal as relaxed in r²SCAN", "program": "dft", "settings": {"start": "PBE"}, "as_run": ["G₀W₀ from PBE, by the DFT code, on the structure that r²SCAN relaxed in the DFT code, with the screening's full dependence on frequency and without spin–orbit coupling or phonons."], "by_quantity": ["band gap, least direct gap: G₀W₀ from PBE"], "in_general": "One step of many-body perturbation theory corrects a starting functional's band edges for screened exchange and correlation. Excitons, phonons and spin–orbit coupling, which usually lower absorption edges, are left out. Started from r²SCAN it averaged 0.1 eV above 24 simple solids' measured gaps, and started from HSE06 0.3, scattering by 0.2. From r²SCAN, shallow filled d levels left gaps too narrow, by 1.4 eV in CuCl and 0.5 in ZnO, probably partly because our basis is incomplete. The DFT code calculates the quasiparticle levels. Our own scripts extrapolate them in plane waves and k-points, interpolate the corrections onto the crystal's denser bands, and for heavy atoms may estimate spin–orbit coupling from its effect in r²SCAN.", "caveats": ["One step of GW depends on its start. From PBE it usually leaves gaps too narrow, most with shallow filled d levels, or where it more than doubles PBE's gap."]}, "notes": ["G₀W₀ from PBE, by the DFT code, on the structure that r²SCAN relaxed in the DFT code, with the screening's full dependence on frequency and without spin–orbit coupling or phonons."], "structure": {"cell": {"a": 5.666}, "sites": [["Zn", "4a", 0, 0, 0], ["Se", "4c", 0.25, 0.25, 0.25]], "relaxed_in": "r²SCAN", "starting_structure": "a measured one from the Crystallography Open Database"}, "values": {"band_gap_by_G₀W₀_from_PBE_in_eV": 2.47, "least_direct_gap_by_G₀W₀_from_PBE_in_eV": 2.47, "excess_of_the_least_direct_gap_over_the_band_gap_by_G₀W₀_from_PBE_in_eV": 0}, "notes_on_the_results": {"notes": ["Band gap by G₀W₀: 2.47 eV, direct, at Γ.", "In PBE, G₀W₀'s two edge states lie 1.29 eV apart. With bare exact exchange in place of PBE's exchange and correlation they would lie 8.1 eV apart, so screening takes back 5.7 eV. The quasiparticles' weights Z are 0.77 at the top and 0.80 at the bottom.", "Convergence: 343 k-points, with the screening and the empty bands cut off at 100 eV, give an unconverged 2.43 eV. Extrapolating the mesh, from 125 and 343 points, changes that by +0.04 eV. Extrapolating the basis, by runs with harder PAW files and cutoffs of up to 600 eV on a coarser mesh, changes it by 0.00 eV. The numerical error is about ±0.07 eV, mostly from the basis.", "Spin–orbit coupling narrows r²SCAN's gap by 0.12 eV."], "on_the_method": {"caveats": ["The numerical error is about ±0.07 eV, mostly from the basis."], "uncertainty_of_the_calculation": {"band gap": "0.07 eV"}}}, "run_times": {"this_calculation": ["G₀W₀@PBE quasiparticle energies with their ground state, 7 runs (2 atoms): from 1 s (2×2×2 k-mesh, 117 bands, 100 eV screening cutoff) to 79 s (2×2×2 k-mesh, 1,536 bands, 600 eV screening cutoff) on 4 vCPUs (AMD EPYC), summing to 3.0 min.", "r²SCAN single point with band energies, 2 runs (2 atoms, 6×6×6 k-mesh): 1 s (bands at 19 k-points) and 1 s (bands at 1 k-point) on 4 vCPUs.", "r²SCAN+SOC single point with band energies (2 atoms, 6×6×6 k-mesh, with a search for the band edges over many further k-points): 6 s on 4 vCPUs (Intel Xeon).", "Together these used 12 vCPU-minutes."]}}